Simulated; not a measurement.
{"formula": "La2Rh4PdSn3", "space_group": "P-4m2", "property": "Mössbauer parameters", "of": {"nucleus": "119Sn"}, "method": {"name": "r²SCAN", "program": "dft", "known_error": "In our tests its isomer shifts missed 27 measured ones by 0.12 mm/s on average, and its splittings were typically a quarter off, and too large for tin(II)."}, "notes": ["The parameters are for atoms at rest. Velocities are for the γ ray of 23.87 keV. The splitting has the sign of eQVzz, for the excited level's tabulated quadrupole moment Q of −132 mb (Stone, IAEA, INDC(NDS)-0833, 2021). A site's number counts its element's sites in the structure's order.", "The isomer shift is against CaSnO₃ or SnO₂, from the density at the nucleus by a straight line that is fitted to the measured shifts of 27 sites. How well it ranks similar crystals hasn't been tested.", "Spin–orbit coupling is left out, which can move the gradients at and beside Sn. In our tests it moved some heavy elements' by next to nothing, and Bi's in Bi₂Se₃ by over half."], "values": {"sites": {"Sn1": {"isomer_shift_mm_per_s": 1.78, "quadrupole_splitting_mm_per_s": 1.18, "Vzz_1e21_V_per_m2": -14.2, "asymmetry": 0, "Vzz_axis": "along c"}, "Sn2": {"isomer_shift_mm_per_s": 1.7, "quadrupole_splitting_mm_per_s": 0.8, "Vzz_1e21_V_per_m2": -9.66, "asymmetry": 0.01, "Vzz_axis": "along c (towards a neighbouring Rh)"}}, "mean_isomer_shift_mm_per_s": 1.72}, "structure": {"cell": {"a": 4.132, "c": 12.311}, "sites": [["La", "2g", 0, 0.5, 0.2797], ["Rh", "1a", 0, 0, 0], ["Rh", "1b", 0.5, 0.5, 0], ["Rh", "2g", 0, 0.5, 0.6598], ["Pd", "1c", 0.5, 0.5, 0.5], ["Sn", "1d", 0, 0, 0.5], ["Sn", "2g", 0, 0.5, 0.8734]], "relaxed_in": "r²SCAN", "starting_structure": "a calculated one from the Alexandria database"}, "ground_state": {"method": "r²SCAN", "program": "dft", "energy_above_hull_meV_per_atom": 66, "magnetic_order": "none"}, "notes_on_the_results": {"notes": ["By Löwdin's projections, Sn1's valence shell holds 1.38 s and 2.72 p electrons, of which the p orbital along the axis of Vzz holds 0.98 electrons, and the two across it 0.87 each on average; Sn2's valence shell holds 1.35 s and 2.74 p electrons, of which the p orbital along the axis of Vzz holds 0.95 electrons, and the two across it 0.89 each on average. These counts move charge from anions to cations, so they compare only between sites with like neighbours, and to about 0.03 electron. In our tests an imbalance of under 0.2 electron followed the gradient poorly. In a few test crystals an s electron was worth about +3.6 mm/s of shift, and a p electron −0.4."]}, "run_times": {"this_property": ["r²SCAN single point with electric field gradients, 2 runs (10 atoms): 15 s (968 k-points) and 51 s (1,960 k-points) on 16 vCPUs.", "r²SCAN single point (10 atoms, 432 k-points): 63 s on 4 vCPUs (Intel Xeon).", "Together these used 22 vCPU-minutes."]}}